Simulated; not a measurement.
{"formula": "Th2ScB6C3", "space_group": "P6/mmm", "property": "Bader charges", "method": {"name": "r²SCAN, with Bader's analysis of the density", "program": "our DFT code", "known_error": "In our tests on over 100 crystals, our DFT code's and VASP's mean charges of an element differed by 0.01 e in the median, and by about 0.3 e at most, in perchlorates, where our DFT code's match a calculation with all the electrons."}, "notes": ["A Bader charge is not an oxidation state: in a salt it's usually smaller, and in an alloy it also counts how the atoms share the space.", "Our own script averages the atoms' charges, and gives any maximum of the density on a bond between two like atoms of a non-metal or metalloid to those atoms.", "Electrons between the atoms, as in an electride, count as an atom's unless the density has a maximum there.", "The values leave out spin–orbit coupling."], "values": {"mean_charges_e": {"Th": 2.1, "Sc": 1.63, "B": 0.24, "C": -2.42}, "mean_basin_volumes_Å3": {"Th": 18.8, "Sc": 10.0, "B": 8.1, "C": 13.3}}, "structure": {"cell": {"a": 6.61, "c": 3.603}, "sites": [["Th", "2c", "1/3", "2/3", 0], ["Sc", "1a", 0, 0, 0], ["B", "6k", 0.2717, 0, 0.5], ["C", "3g", 0.5, 0, 0.5]], "relaxed_in": "r²SCAN", "starting_structure": "a calculated one from the Materials Project"}, "ground_state": {"method": "r²SCAN", "program": "our DFT code", "energy_above_hull_meV_per_atom": 0, "magnetic_order": "none"}, "run_times": {"this_property": ["Our DFT code, r²SCAN single point with Bader charges (12 atoms, 896 k-points): 45 s on 4 vCPUs (Intel Xeon)."]}}